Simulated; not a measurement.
{"material": "amorphous SiO₂/largely crystalline HfO₂ with an oxide layer of 75% Dy and 25% Al", "family": "dipole layers between amorphous silica and largely crystalline hafnia", "design": {"dopant": "Dy", "codopant": "Al", "share": 25}, "added_cations_1e14_per_cm2": {"Al": 1.81, "Dy": 5.44}, "method": "Learned potentials made this structure. NEP89 quenched the two films, and PET-MAD relaxed them, and then, with every mass set to 25 u, melted the middle of the stack at 5000 K, held it at 3200 K for 4.5 ps, cooled it to 1400 K in 9 ps and then to 100 K, and relaxed it. r²SCAN in our DFT code at 500 eV (PAW, Γ point, dipole correction) then relaxed it for up to 12 steps, towards 0.12 eV/Å. Atoms tagged 0 stayed where the potentials put them, and those tagged 2 moved as one body. The undoped stacks' and crystalline oxides' values were calculated beforehand in our DFT code, with the same PAW files. A threshold shift is the vacuum step of a blank, which is the same stack with a layer of HfO₂, less this stack's. The learned potential is poor for open 4f shells, so it melted Y in place of Dy, and only the DFT relaxation tells the two apart. There Dy is trivalent, with its 4f electrons held in the core, so their levels are left out of the gap.", "check_against_measurements": "This method missed its check: for six elements, differences between mean shifts were 0.32 V off, where 0.25 was allowed and predicting no change gives 0.44. That supports a large change's direction, and not its size. The other quantities are unchecked. Measured with Al alone, in other stacks: +40 mV for each 10¹⁴/cm² (Suarez-Segovia et al., IEEE Electron Device Letters), and +0.12 V for 0.56 nm of its oxide (Zheng et al., IEEE Transactions on Electron Devices, 2022). Measured with Dy alone, in other stacks: about −0.25 V from a 1 nm cap, of which an unknown share reached the interface (Van Elshocht et al., Journal of Vacuum Science and Technology B 27, 209, 2009).", "limits": "There is no silicon channel, gate metal or fixed charge, and the layer was put at the interface by hand. The potentials have no explicit long-range electrostatics. PET-MAD's energies favour large dipoles more than r²SCAN's do, so it probably exaggerates differences between layers. The slab's free faces can set its gap. The melt's height is fixed by an assumed volume for each oxide, which the added thickness mostly repeats.", "note": "This is one small glass. Its step scatters from glass to glass by 0.6 to 1.2 V, depending on the layer, so only the mean of many is a prediction. A state's shares are as our DFT code divides it among the atoms, and another division would give other shares.", "caution": "Some of these results are doubtful; see the notes after them.", "zero_of_the_shifts": "The blank only adds HfO₂ to HfO₂, which should shift nothing, yet its vacuum step lies 0.26 ± 0.05 V from that of the stack with no layer, for an unknown cause. So the zero of these shifts is unsure by about that much, and those from the blank were mostly more negative than the measured ones.", "threshold_shift_of_all_cells_V": {"mean": -0.287, "standard_error": 0.082, "cells": 128, "mean_from_the_stack_with_no_layer": -0.023}, "r2SCAN": {"vacuum_step_hafnia_less_silica_eV": -1.113, "slab_gap_eV": 3.858, "highest_filled_state_shares": {"Si": 0.0, "O": 0.94, "Hf": 0.02, "Dy": 0.02, "Al": 0.02}, "lowest_empty_state_shares": {"Si": 0.0, "O": 0.44, "Hf": 0.56, "Dy": 0.0, "Al": 0.0}, "threshold_shift_V": -0.413, "largest_force_left_eV_per_angstrom": 0.112, "dopants": {"Al": {"effective_coordination_number": 3.95, "oxygen_bond_angstrom": 1.762, "share_of_its_oxygens_on_Si": 0.0, "share_of_its_oxygens_on_Hf": 0.71}, "Dy": {"effective_coordination_number": 5.61, "oxygen_bond_angstrom": 2.254, "share_of_its_oxygens_on_Si": 0.36, "share_of_its_oxygens_on_Hf": 0.61}}, "Si_O_Si_bridges": 43, "oxygens_on_one_Si": 10, "O_O_bonds": 0}, "structure_from_the_learned_potentials": {"cell_angstrom": [10.5, 10.5, 29.0], "elements": "Si Si O O Si O Si O Si Si O O O O O O Si O O Si O O Si O O O O O Si O O O O Si O O Si Si O O Si O Si Si O O Si Si O O O O O O Si O O O O O O O Si O O Si O Si Si O O Si O O O Hf Hf O Hf Hf O Hf Hf O O O O O O Hf O O O O O O O O O Hf Hf O O O Hf Hf O O O Hf O O O O Hf O Hf O O Hf Hf O Hf Hf Hf Hf O O O O O Hf O Hf O O O O O Hf O O O Hf Dy Dy Al O O O Dy O O Dy O O O O Dy O O Dy Al O", "tags": "10101111000111100010000110110000000110011110001110101001110001100001000111221222111212212211122122212112111212222121112212112121112222112121112211111111111111111111", "positions_angstrom": [[1.01, 4.118, 11.708], [3.743, 7.962, 6.164], [10.498, 5.241, 12.218], [6.683, 7.696, 8.059], [9.272, 6.272, 11.999], [1.222, 7.782, 9.512], [6.798, 0.838, 16.172], [2.721, 5.626, 9.224], [7.82, 4.75, 7.217], [2.595, 2.684, 7.493], [5.491, 1.182, 6.33], [2.714, 0.917, 13.092], [5.087, 5.359, 12.523], [3.654, 5.461, 19.602], [4.214, 1.083, 10.648], [7.615, 5.301, 8.735], [2.109, 6.927, 8.473], [10.08, 1.79, 8.329], [6.162, 6.747, 10.512], [6.416, 6.373, 8.943], [4.412, 10.348, 8.292], [3.906, 3.559, 7.812], [4.159, 0.345, 6.756], [1.205, 9.424, 20.302], [6.122, 9.852, 10.377], [9.396, 4.462, 7.053], [4.379, 2.843, 12.592], [5.245, 1.174, 15.957], [6.806, 7.455, 6.447], [1.114, 6.364, 7.341], [6.284, 1.548, 8.826], [2.072, 2.208, 8.929], [2.573, 7.153, 5.311], [4.028, 4.717, 8.933], [5.128, 5.672, 8.28], [0.479, 3.678, 10.234], [10.118, 8.068, 9.61], [6.64, 1.864, 7.261], [7.368, 5.939, 6.191], [2.539, 4.652, 11.88], [1.186, 1.436, 13.423], [7.798, 5.584, 12.145], [9.933, 0.137, 11.533], [9.496, 8.738, 6.519], [3.752, 9.564, 5.864], [1.523, 3.654, 6.82], [4.116, 1.288, 12.247], [0.58, 2.215, 9.519], [4.548, 4.085, 10.31], [0.493, 5.216, 5.124], [9.44, 7.28, 13.268], [6.892, 3.44, 6.984], [0.939, 2.845, 12.697], [9.544, 8.254, 8.08], [1.056, 6.641, 5.749], [9.384, 6.904, 10.492], [9.927, 9.333, 10.587], [0.358, 1.163, 10.702], [3.296, 7.754, 7.728], [2.926, 1.389, 6.602], [8.011, 1.134, 6.864], [8.464, 0.465, 12.02], [4.115, 4.251, 11.855], [10.473, 7.84, 5.566], [5.292, 7.533, 5.831], [9.605, 1.288, 6.835], [10.063, 10.273, 6.454], [5.295, 0.427, 9.548], [0.107, 3.94, 6.116], [7.954, 8.522, 5.977], [10.096, 2.412, 5.727], [6.336, 6.322, 12.092], [8.833, 1.814, 19.516], [6.984, 0.118, 17.682], [1.977, 4.045, 22.059], [8.696, 0.544, 23.441], [8.16, 4.16, 16.431], [4.695, 7.549, 21.866], [3.45, 0.546, 23.451], [6.111, 2.295, 22.341], [9.604, 4.554, 15.079], [7.256, 0.616, 19.642], [2.2, 3.863, 19.753], [9.947, 4.048, 21.855], [0.69, 2.451, 20.224], [9.946, 0.546, 21.859], [4.746, 2.299, 23.817], [3.773, 8.777, 19.557], [4.696, 0.549, 21.863], [0.863, 5.796, 22.341], [8.368, 6.43, 16.239], [10.416, 8.664, 15.723], [3.294, 3.463, 15.62], [9.945, 7.547, 21.856], [1.976, 7.548, 22.061], [2.063, 7.592, 17.873], [9.994, 2.298, 23.815], [7.554, 9.297, 23.865], [7.553, 5.792, 23.87], [10.404, 0.419, 19.454], [6.111, 9.296, 22.343], [4.757, 0.485, 18.803], [1.978, 0.457, 18.557], [2.303, 2.296, 23.876], [7.8, 7.469, 19.861], [5.372, 9.105, 18.318], [6.327, 5.929, 20.279], [2.304, 9.296, 23.875], [6.368, 9.281, 20.223], [3.448, 7.546, 23.453], [7.225, 0.546, 22.049], [4.696, 4.053, 21.865], [1.976, 0.546, 22.063], [7.374, 10.267, 15.044], [0.863, 2.295, 22.344], [2.581, 8.445, 15.441], [9.966, 6.694, 15.126], [7.424, 4.084, 18.53], [9.995, 9.292, 23.815], [8.7, 7.542, 23.442], [9.211, 3.978, 19.506], [7.552, 2.293, 23.864], [3.193, 0.256, 20.104], [2.578, 7.118, 19.794], [0.862, 9.295, 22.344], [1.47, 9.459, 16.944], [7.226, 4.046, 22.051], [6.752, 7.608, 18.155], [6.25, 2.327, 20.266], [3.44, 2.34, 19.983], [7.222, 7.544, 22.057], [3.448, 4.045, 23.452], [9.994, 5.793, 23.812], [8.699, 4.043, 23.44], [9.86, 3.943, 17.674], [0.646, 1.709, 14.918], [4.745, 5.796, 23.827], [2.562, 0.387, 16.125], [2.302, 5.796, 23.872], [5.604, 4.156, 19.56], [8.816, 9.615, 19.698], [1.155, 5.701, 20.23], [4.747, 9.298, 23.821], [6.108, 5.793, 22.348], [3.556, 1.928, 17.399], [4.038, 10.035, 14.905], [2.65, 6.909, 16.256], [8.984, 5.964, 19.689], [6.333, 7.576, 13.137], [5.114, 8.816, 16.381], [6.312, 7.019, 15.868], [10.275, 0.097, 17.43], [6.325, 4.749, 15.72], [6.828, 9.66, 12.34], [4.209, 6.155, 16.269], [0.252, 0.134, 12.998], [4.872, 3.723, 17.801], [1.958, 3.472, 17.903], [1.068, 3.756, 15.949], [7.894, 2.077, 16.113], [1.292, 5.964, 15.685], [9.52, 0.182, 15.331], [4.624, 4.434, 16.184], [5.094, 0.259, 13.016]]}, "structure_after_r2SCAN": {"cell_angstrom": [10.5, 10.5, 29.0], "elements": "Si Si O O Si O Si O Si Si O O O O O O Si O O Si O O Si O O O O O Si O O O O Si O O Si Si O O Si O Si Si O O Si Si O O O O O O Si O O O O O O O Si O O Si O Si Si O O Si O O O Hf Hf O Hf Hf O Hf Hf O O O O O O Hf O O O O O O O O O Hf Hf O O O Hf Hf O O O Hf O O O O Hf O Hf O O Hf Hf O Hf Hf Hf Hf O O O O O Hf O Hf O O O O O Hf O O O Hf Dy Dy Al O O O Dy O O Dy O O O O Dy O O Dy Al O", "tags": "10101111000111100010000110110000000110011110001110101001110001100001000111221222111212212211122122212112111212222121112212112121112222112121112211111111111111111111", "positions_angstrom": [[1.019, 4.057, 11.695], [3.743, 7.962, 6.164], [10.518, 5.207, 12.181], [6.683, 7.696, 8.059], [9.262, 6.189, 11.88], [1.233, 7.802, 9.506], [6.855, 0.69, 15.819], [2.716, 5.622, 9.222], [7.82, 4.75, 7.217], [2.595, 2.684, 7.493], [5.491, 1.182, 6.33], [2.795, 0.851, 12.953], [5.075, 5.346, 12.501], [3.755, 5.343, 19.233], [4.236, 1.094, 10.566], [7.615, 5.301, 8.735], [2.109, 6.927, 8.473], [10.08, 1.79, 8.329], [6.164, 6.761, 10.506], [6.416, 6.373, 8.943], [4.412, 10.348, 8.292], [3.906, 3.559, 7.812], [4.159, 0.345, 6.756], [1.294, 9.242, 19.923], [6.187, 9.844, 10.332], [9.396, 4.462, 7.053], [4.454, 2.812, 12.543], [5.305, 1.027, 15.638], [6.806, 7.455, 6.447], [1.114, 6.364, 7.341], [6.284, 1.548, 8.826], [2.072, 2.208, 8.929], [2.573, 7.153, 5.311], [4.028, 4.717, 8.933], [5.128, 5.672, 8.28], [0.44, 3.616, 10.242], [10.117, 8.018, 9.586], [6.64, 1.864, 7.261], [7.368, 5.939, 6.191], [2.547, 4.595, 11.857], [1.274, 1.323, 13.331], [7.79, 5.494, 12.042], [9.985, 0.067, 11.495], [9.496, 8.738, 6.519], [3.752, 9.564, 5.864], [1.523, 3.654, 6.82], [4.197, 1.27, 12.16], [0.587, 2.173, 9.514], [4.564, 4.08, 10.293], [0.493, 5.216, 5.124], [9.384, 7.277, 13.076], [6.892, 3.44, 6.984], [0.984, 2.76, 12.654], [9.544, 8.254, 8.08], [1.056, 6.641, 5.749], [9.408, 6.782, 10.368], [9.832, 9.242, 10.594], [0.426, 1.044, 10.63], [3.296, 7.754, 7.728], [2.926, 1.389, 6.602], [8.011, 1.134, 6.864], [8.566, 0.472, 12.056], [4.128, 4.216, 11.837], [10.473, 7.84, 5.566], [5.292, 7.533, 5.831], [9.605, 1.288, 6.835], [10.063, 10.273, 6.454], [5.327, 0.406, 9.527], [0.107, 3.94, 6.116], [7.954, 8.522, 5.977], [10.096, 2.412, 5.727], [6.345, 6.265, 12.058], [8.946, 1.666, 19.147], [7.094, -0.042, 17.309], [2.097, 3.899, 21.679], [8.817, 0.398, 23.06], [8.223, 4.019, 16.074], [4.816, 7.403, 21.485], [3.57, 0.4, 23.07], [6.231, 2.149, 21.96], [9.663, 4.426, 14.747], [7.363, 0.48, 19.272], [2.312, 3.743, 19.392], [10.068, 3.902, 21.474], [0.837, 2.286, 19.864], [10.067, 0.4, 21.478], [4.866, 2.153, 23.436], [3.877, 8.655, 19.216], [4.816, 0.403, 21.482], [0.984, 5.65, 21.96], [8.434, 6.251, 15.97], [10.477, 8.509, 15.458], [3.343, 3.321, 15.266], [10.065, 7.401, 21.475], [2.096, 7.402, 21.68], [2.187, 7.455, 17.524], [10.114, 2.152, 23.434], [7.674, 9.151, 23.484], [7.674, 5.646, 23.489], [10.516, 0.279, 19.121], [6.231, 9.15, 21.962], [4.881, 0.36, 18.442], [2.086, 0.324, 18.223], [2.424, 2.15, 23.496], [7.912, 7.344, 19.485], [5.471, 8.962, 17.976], [6.439, 5.768, 19.901], [2.425, 9.15, 23.495], [6.471, 9.141, 19.861], [3.569, 7.4, 23.072], [7.346, 0.4, 21.669], [4.816, 3.907, 21.485], [2.096, 0.4, 21.682], [7.398, 10.101, 14.694], [0.984, 2.149, 21.964], [2.622, 8.288, 15.084], [10.019, 6.564, 14.873], [7.504, 3.934, 18.164], [10.116, 9.146, 23.435], [8.82, 7.396, 23.061], [9.278, 3.849, 19.132], [7.673, 2.147, 23.483], [3.336, 0.152, 19.734], [2.676, 7.002, 19.446], [0.983, 9.149, 21.963], [1.561, 9.309, 16.626], [7.346, 3.9, 21.67], [6.849, 7.477, 17.792], [6.369, 2.188, 19.891], [3.595, 2.243, 19.584], [7.343, 7.398, 21.676], [3.569, 3.9, 23.071], [10.115, 5.647, 23.432], [8.819, 3.897, 23.059], [9.944, 3.806, 17.317], [0.683, 1.56, 14.804], [4.866, 5.65, 23.446], [2.66, 0.216, 15.803], [2.423, 5.65, 23.491], [5.676, 4.008, 19.185], [8.911, 9.465, 19.346], [1.265, 5.568, 19.86], [4.868, 9.152, 23.441], [6.229, 5.647, 21.968], [3.632, 1.8, 17.043], [4.112, 9.829, 14.603], [2.732, 6.767, 15.903], [9.085, 5.836, 19.301], [6.37, 7.501, 13.121], [5.155, 8.641, 16.069], [6.38, 6.871, 15.529], [10.366, -0.057, 17.122], [6.397, 4.593, 15.342], [6.949, 9.602, 12.292], [4.281, 6.0, 15.879], [0.387, -0.014, 12.893], [4.959, 3.597, 17.416], [2.045, 3.338, 17.561], [1.124, 3.646, 15.642], [7.966, 1.91, 15.75], [1.352, 5.837, 15.376], [9.56, 0.018, 15.081], [4.694, 4.284, 15.794], [5.206, 0.226, 12.847]]}, "notes_on_the_results": {"known_limit": "Where our DFT code holds a lanthanide's 4f shell in the core, it uses pslibrary's PAW files with an added f projector. That projector was set by agreement with VASP, so a repeat in VASP isn't wholly independent. "}, "run_times": ["melt and quench of 2 cells with the learned potential PET-MAD, 64 runs (164 atoms): 2,226 to 5,604 s each on 4 vCPUs (AMD EPYC, Intel Xeon).", "r²SCAN relaxation in our DFT code, 128 runs (164 atoms): 126 to 999 s each on 16 vCPUs (AMD EPYC, Intel Xeon).", "HSE06 single point in our DFT code, 4 runs (164 atoms): 630 to 1,630 s each on 16 vCPUs (AMD EPYC, Intel Xeon)."]}